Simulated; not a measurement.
{"formula": "Ag4BeF6", "space_group": "Cc", "property": "electric field gradients and quadrupole couplings", "method": {"name": "r²SCAN", "program": "dft", "known_error": "In our tests on 74 crystals, 83 quadrupole couplings of various elements lay typically 10% from the measured ones, and within 25% four times in five, though small ones can be far off."}, "notes": ["The gradients are for atoms at rest. Vzz is the tensor's principal value of largest size. A coupling is the size of eQVzz/h, for the isotope's tabulated quadrupole moment Q (Stone, IAEA, INDC(NDS)-0833, 2021). A site's number counts its element's sites in the structure's order.", "The remaining notes are on the crystal's structure and ground state.", "r²SCAN puts Cu's and Ag's filled d levels too high, so such a compound's gap is typically 1 to 2 eV too narrow, and can close."], "caution": "Some of these results are doubtful; see the notes after them.", "values": {"sites": {"Ag1": {"Vzz_1e21_V_per_m2": 7.52, "asymmetry": 0.37}, "Ag2": {"Vzz_1e21_V_per_m2": -7.55, "asymmetry": 0.6}, "Ag3": {"Vzz_1e21_V_per_m2": -8.8, "asymmetry": 0.17}, "Ag4": {"Vzz_1e21_V_per_m2": -7.49, "asymmetry": 0.49}, "Be": {"Vzz_1e21_V_per_m2": 0.06, "asymmetry": 0.76, "Vzz_axis": "towards a neighbouring F", "isotope": "9Be", "quadrupole_coupling_size_MHz": 0.077, "highest_NQR_line_MHz": 0.042}, "F1": {"Vzz_1e21_V_per_m2": 4.79, "asymmetry": 0.85}, "F2": {"Vzz_1e21_V_per_m2": -4.92, "asymmetry": 0.79}, "F3": {"Vzz_1e21_V_per_m2": 4.85, "asymmetry": 0.34}, "F4": {"Vzz_1e21_V_per_m2": 5.65, "asymmetry": 0.98}, "F5": {"Vzz_1e21_V_per_m2": -5.68, "asymmetry": 0.76}, "F6": {"Vzz_1e21_V_per_m2": -4.21, "asymmetry": 0.79}}}, "structure": {"cell": {"a": 8.758, "b": 6.757, "c": 10.6, "beta": 107.5}, "sites": [["Ag", "4a", 0, 0.1125, 0], ["Ag", "4a", 0.074, 0.3053, 0.2645], ["Ag", "4a", 0.26, 0.3374, 0.6277], ["Ag", "4a", 0.3098, 0.1296, 0.8812], ["Be", "4a", 0.423, 0.2286, 0.1863], ["F", "4a", 0.0389, 0.0931, 0.6966], ["F", "4a", 0.1723, 0.1409, 0.455], ["F", "4a", 0.2513, 0.2905, 0.1056], ["F", "4a", 0.2898, 0.4565, 0.8376], ["F", "4a", 0.432, 0.1525, 0.3256], ["F", "4a", 0.4775, 0.056, 0.111]], "relaxed_in": "r²SCAN", "starting_structure": "a calculated one from the Alexandria database"}, "ground_state": {"method": "r²SCAN", "program": "dft", "energy_above_hull_meV_per_atom": 16, "magnetic_order": "none"}, "notes_on_the_results": {"notes": ["Where the asymmetry is near 1, Vzz's sign and axis say little."]}, "run_times": {"this_property": ["r²SCAN single point with electric field gradients (22 atoms, 147 k-points): 27 s on 16 vCPUs (Intel Xeon)."]}}